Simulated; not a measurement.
{"formula": "Tl2NbBr4F2", "space_group": "I4/mmm", "property": "a calculation that gave no result", "of": {"calculation": "magnetocrystalline anisotropy", "settings": {"functional": "r2SCAN", "self-consistent": false}}, "method": {"name": "magnetocrystalline anisotropy, for the crystal as relaxed in r²SCAN+rVV10", "program": "dft"}, "notes": ["The remaining notes are on the crystal's structure and ground state.", "Without a U, the gap in r²SCAN+rVV10 of a compound with moments on an open d shell can be several times too narrow.", "r²SCAN+rVV10 can choose the wrong magnetic order, or give one to a crystal that really has none."], "structure": {"cell": {"a": 7.561, "c": 8.427}, "sites": [["Tl", "4d", 0, 0.5, 0.25], ["Nb", "2a", 0, 0, 0], ["Br", "8h", 0.2455, 0.2455, 0], ["F", "4e", 0, 0, 0.224]], "relaxed_in": "r²SCAN+rVV10", "starting_structure": "a calculated one, made by putting other elements into a structure from the Materials Project or the Crystallography Open Database and relaxing it with the learned potential PET-OMat"}, "ground_state": {"method": "r²SCAN+rVV10", "program": "dft", "energy_above_hull_meV_per_atom": 0, "magnetic_order": "antiferromagnetic"}, "notes_on_the_results": {"notes": ["The anisotropy is not settled, since second variation couldn't be solved, and self-consistent runs alone aren't made for an order of so low a symmetry. The finest k-mesh has 24 points, with a smearing of 0.05 eV.", "The remaining notes are on the crystal's structure and ground state.", "The crystal's relaxation began in space group C2/m with 9 atoms in the primitive cell, and ended within 0.03 Å of the higher symmetry of space group I4/mmm."]}, "run_times": {"this_calculation": ["r²SCAN single point with force-theorem magnetic anisotropy, stopped by an error (18 atoms, 24 k-points, spin-polarised): 48 s on 16 vCPUs (Intel Xeon).", "r²SCAN single point (18 atoms, 24 k-points, spin-polarised): 71 s on 4 vCPUs (Intel Xeon).", "pymatgen, Ewald sums of magnetic dipoles: 1 s on 4 vCPUs (Intel Xeon).", "Together these used 18 vCPU-minutes."]}}